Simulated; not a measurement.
{"formula": "Ca2Au6In", "space_group": "P-3m1", "property": "plasma frequency and Fermi velocity", "method": {"name": "r²SCAN", "program": "The DFT code and BoltzTraP2 26.3.1", "known_error": "In our tests on 28 metals, its plasma frequencies missed the measured ones by 13% in the median and were mostly too high, most of all in the magnets Fe and FeSn, at 1.7 and 2.6 times the measured."}, "notes": ["BoltzTraP2 interpolated the bands from 918 irreducible k-points. The sums over the Fermi surface are at 300 K, without spin–orbit coupling. The plasma frequency is Drude's, unscreened. All electrons are taken to have one mean free path λ, which isn't calculated. Correlations that make electrons heavier are left out."], "values": {"plasma_frequency_eV": 4.99, "rms_fermi_velocity_1e5_m_per_s": 8.35, "resistivity_times_mean_free_path_1e-16_ohm_m2": 17.8, "lowest_plasma_frequency_eV": 3.53, "highest_plasma_frequency_eV": 5.58, "resistivity_times_mean_free_path_along_best_axis_1e-16_ohm_m2": 14.9, "resistivity_times_mean_free_path_along_worst_axis_1e-16_ohm_m2": 29.4}, "structure": {"cell": {"a": 6.264, "c": 5.701}, "sites": [["Ca", "2d", "1/3", "2/3", 0.1637], ["Au", "6i", 0.185, 0.815, 0.6756], ["In", "1a", 0, 0, 0]], "relaxed_in": "r²SCAN", "starting_structure": "a calculated one from the Alexandria database"}, "ground_state": {"method": "r²SCAN", "program": "dft", "energy_above_hull_meV_per_atom": 37, "magnetic_order": "none"}, "notes_on_the_results": {"notes": ["The plasma frequency is 5.58 eV in the ab plane and 3.53 along c, with a root mean square of 4.99. On their own k-mesh, these sums have 0.29 states per eV and atom at the Fermi level.", "The resistivity times λ is 14.9 × 10⁻¹⁶ Ω m² in the ab plane and 29.4 along c, with a harmonic mean of 17.8."]}, "run_times": {"this_property": ["r²SCAN single point with band energies (9 atoms, 336 k-points, bands at 62 k-points): 25 s on 4 vCPUs (AMD EPYC).", "r²SCAN single point with band energies, 6 runs (9 atoms, 336 k-points): from 12 s (bands at 142 k-points) to 28 s (bands at 918 k-points) on 16 vCPUs (AMD EPYC), summing to 2.0 min.", "BoltzTraP2, band interpolation and Boltzmann transport, 4 runs (9 atoms): from 7 s (5 bands, 62 irreducible k-points) to 11 s (6 bands, 918 irreducible k-points) on 4 vCPUs (AMD EPYC), summing to 38 s.", "Together these used 37 vCPU-minutes."]}}